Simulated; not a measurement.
{"formula": "BaHfS3", "space_group": "Pnma", "property": "shifts of the vibrations at Γ with pressure", "method": {"name": "harmonic modes at Γ, from force constants by perturbation theory in r²SCAN, in cells with 2% less and more volume, with the shape and atoms relaxed", "program": "The DFT code, with our own scripts for the modes and their slopes", "known_error": "In our tests on 14 insulators without moments, half of 62 measured slopes, all under 10 cm⁻¹ per GPa, were met within 0.4, and nine in ten within 1.1."}, "notes": ["A Grüneisen parameter is −d ln ν/d ln V, and a slope is that times the frequency over the bulk modulus, both at zero pressure and 0 K.", "Under 50 cm⁻¹ neither a Grüneisen parameter nor a slope counts as a value, since a small error in the forces can change them much.", "In our tests, two codes' Grüneisen parameters differed by up to 0.15 for lines above 170 cm⁻¹, and mostly by up to 0.4 for those from 90 to 150, and none under 90 was compared. For a line near 90 cm⁻¹ that pressure softens fast, they were −5.9 and −4.4.", "Polar modes are taken at their transverse frequencies.", "The values leave out spin–orbit coupling.", "The remaining notes are on the crystal's structure and ground state.", "The gap in r²SCAN is typically 20 to 30% too narrow, by our tests.", "With spin–orbit coupling a gap in r²SCAN is usually too narrow, so it needn't be nearer the real one than the gap without."], "caution": "The crystal's structure or ground state is in some doubt; see the notes after the results.", "values": {"highest_mode_slope_cm-1_per_GPa": 6.8, "highest_mode_gruneisen_parameter": 1.26, "least_gruneisen_parameter_of_modes_from_50_cm-1": 0.7, "modes": [{"frequency_cm-1": 47, "symmetry": "Au", "allowed_in": "neither Raman nor infrared", "gruneisen_parameter": null, "slope_cm-1_per_GPa": null, "kinetic_energy_and_motion": "Hf 77%"}, {"frequency_cm-1": 48, "symmetry": "B2u", "allowed_in": "infrared", "gruneisen_parameter": null, "slope_cm-1_per_GPa": null, "kinetic_energy_and_motion": "Hf 88%"}, {"frequency_cm-1": 55, "symmetry": "Ag", "allowed_in": "Raman", "gruneisen_parameter": 1.5, "slope_cm-1_per_GPa": 1.0, "kinetic_energy_and_motion": "Ba 88%"}, {"frequency_cm-1": 57, "symmetry": "Au", "allowed_in": "neither Raman nor infrared", "gruneisen_parameter": 1.9, "slope_cm-1_per_GPa": 1.4, "kinetic_energy_and_motion": "Hf 81%, Ba 16%"}, {"frequency_cm-1": 60, "symmetry": "Au", "allowed_in": "neither Raman nor infrared", "gruneisen_parameter": 2.0, "slope_cm-1_per_GPa": 1.6, "kinetic_energy_and_motion": "Ba 59%, Hf 34%"}, {"frequency_cm-1": 61, "symmetry": "B1u", "allowed_in": "infrared", "gruneisen_parameter": 1.3, "slope_cm-1_per_GPa": 1.0, "kinetic_energy_and_motion": "Ba 79%"}, {"frequency_cm-1": 64, "symmetry": "B1u", "allowed_in": "infrared", "gruneisen_parameter": 2.6, "slope_cm-1_per_GPa": 2.1, "kinetic_energy_and_motion": "Hf 54%, Ba 38%"}, {"frequency_cm-1": 64, "symmetry": "B2g", "allowed_in": "Raman", "gruneisen_parameter": 1.6, "slope_cm-1_per_GPa": 1.3, "kinetic_energy_and_motion": "Ba 93%"}, {"frequency_cm-1": 65, "symmetry": "B3u", "allowed_in": "infrared", "gruneisen_parameter": 2.0, "slope_cm-1_per_GPa": 1.6, "kinetic_energy_and_motion": "Ba 81%, Hf 16%"}, {"frequency_cm-1": 69, "symmetry": "B3u", "allowed_in": "infrared", "gruneisen_parameter": 2.3, "slope_cm-1_per_GPa": 2.0, "kinetic_energy_and_motion": "Hf 51%, Ba 41%"}, {"frequency_cm-1": 70, "symmetry": "B2u", "allowed_in": "infrared", "gruneisen_parameter": 2.2, "slope_cm-1_per_GPa": 1.9, "kinetic_energy_and_motion": "Hf 60%, Ba 33%"}, {"frequency_cm-1": 77, "symmetry": "Ag", "allowed_in": "Raman", "gruneisen_parameter": 2.1, "slope_cm-1_per_GPa": 2.0, "kinetic_energy_and_motion": "Ba 76%, S 24%"}, {"frequency_cm-1": 78, "symmetry": "B3g", "allowed_in": "Raman", "gruneisen_parameter": 2.3, "slope_cm-1_per_GPa": 2.2, "kinetic_energy_and_motion": "Ba 99%"}, {"frequency_cm-1": 79, "symmetry": "B2g", "allowed_in": "Raman", "gruneisen_parameter": 1.5, "slope_cm-1_per_GPa": 1.5, "kinetic_energy_and_motion": "Ba 84%, S 16%"}, {"frequency_cm-1": 81, "symmetry": "B1g", "allowed_in": "Raman", "gruneisen_parameter": 0.7, "slope_cm-1_per_GPa": 0.7, "kinetic_energy_and_motion": "Ba 57%, S 43%"}, {"frequency_cm-1": 88, "symmetry": "B2g", "allowed_in": "Raman", "gruneisen_parameter": 1.6, "slope_cm-1_per_GPa": 1.8, "kinetic_energy_and_motion": "S 82%, Ba 18%"}, {"frequency_cm-1": 96, "symmetry": "Ag", "allowed_in": "Raman", "gruneisen_parameter": 1.4, "slope_cm-1_per_GPa": 1.7, "kinetic_energy_and_motion": "S 76%, Ba 24%"}, {"frequency_cm-1": 111, "symmetry": "B1g", "allowed_in": "Raman", "gruneisen_parameter": 2.2, "slope_cm-1_per_GPa": 3.1, "kinetic_energy_and_motion": "S 62%, Ba 38%"}, {"frequency_cm-1": 114, "symmetry": "B3u", "allowed_in": "infrared", "gruneisen_parameter": 2.7, "slope_cm-1_per_GPa": 3.8, "kinetic_energy_and_motion": "S 65%, Ba 23%"}, {"frequency_cm-1": 114, "symmetry": "B2u", "allowed_in": "infrared", "gruneisen_parameter": 3.1, "slope_cm-1_per_GPa": 4.4, "kinetic_energy_and_motion": "S 78%, Ba 17%"}, {"frequency_cm-1": 116, "symmetry": "B1u", "allowed_in": "infrared", "gruneisen_parameter": 3.1, "slope_cm-1_per_GPa": 4.6, "kinetic_energy_and_motion": "S 66%, Ba 25%"}, {"frequency_cm-1": 120, "symmetry": "Au", "allowed_in": "neither Raman nor infrared", "gruneisen_parameter": 1.5, "slope_cm-1_per_GPa": 2.3, "kinetic_energy_and_motion": "S 90%"}, {"frequency_cm-1": 128, "symmetry": "B3u", "allowed_in": "infrared", "gruneisen_parameter": 1.7, "slope_cm-1_per_GPa": 2.8, "kinetic_energy_and_motion": "S 51%, Hf 47%"}, {"frequency_cm-1": 133, "symmetry": "B2u", "allowed_in": "infrared", "gruneisen_parameter": 2.1, "slope_cm-1_per_GPa": 3.5, "kinetic_energy_and_motion": "S 65%, Hf 26%"}, {"frequency_cm-1": 134, "symmetry": "B1u", "allowed_in": "infrared", "gruneisen_parameter": 1.6, "slope_cm-1_per_GPa": 2.6, "kinetic_energy_and_motion": "S 64%, Hf 23%"}, {"frequency_cm-1": 140, "symmetry": "Ag", "allowed_in": "Raman", "gruneisen_parameter": 1.8, "slope_cm-1_per_GPa": 3.1, "kinetic_energy_and_motion": "S 95%"}, {"frequency_cm-1": 145, "symmetry": "B3u", "allowed_in": "infrared", "gruneisen_parameter": 1.3, "slope_cm-1_per_GPa": 2.4, "kinetic_energy_and_motion": "S 71%, Hf 22%"}, {"frequency_cm-1": 147, "symmetry": "Au", "allowed_in": "neither Raman nor infrared", "gruneisen_parameter": 1.1, "slope_cm-1_per_GPa": 2.1, "kinetic_energy_and_motion": "S 53%, Hf 43%"}, {"frequency_cm-1": 149, "symmetry": "B1u", "allowed_in": "infrared", "gruneisen_parameter": 0.9, "slope_cm-1_per_GPa": 1.7, "kinetic_energy_and_motion": "S 66%, Hf 30%"}, {"frequency_cm-1": 153, "symmetry": "B3u", "allowed_in": "infrared", "gruneisen_parameter": 1.9, "slope_cm-1_per_GPa": 3.6, "kinetic_energy_and_motion": "Hf 61%, S 26%"}, {"frequency_cm-1": 165, "symmetry": "Ag", "allowed_in": "Raman", "gruneisen_parameter": 1.2, "slope_cm-1_per_GPa": 2.5, "kinetic_energy_and_motion": "S 96%"}, {"frequency_cm-1": 166, "symmetry": "B2u", "allowed_in": "infrared", "gruneisen_parameter": 1.9, "slope_cm-1_per_GPa": 3.9, "kinetic_energy_and_motion": "Hf 73%, S 27%"}, {"frequency_cm-1": 167, "symmetry": "B1u", "allowed_in": "infrared", "gruneisen_parameter": 1.3, "slope_cm-1_per_GPa": 2.8, "kinetic_energy_and_motion": "Hf 81%"}, {"frequency_cm-1": 169, "symmetry": "B3g", "allowed_in": "Raman", "gruneisen_parameter": 1.0, "slope_cm-1_per_GPa": 2.1, "kinetic_energy_and_motion": "S 100%"}, {"frequency_cm-1": 169, "symmetry": "Au", "allowed_in": "neither Raman nor infrared", "gruneisen_parameter": 2.0, "slope_cm-1_per_GPa": 4.3, "kinetic_energy_and_motion": "Hf 51%, S 43%"}, {"frequency_cm-1": 177, "symmetry": "B1u", "allowed_in": "infrared", "gruneisen_parameter": 1.78, "slope_cm-1_per_GPa": 4.0, "kinetic_energy_and_motion": "S 77%, Hf 22%"}, {"frequency_cm-1": 179, "symmetry": "B1g", "allowed_in": "Raman", "gruneisen_parameter": 1.57, "slope_cm-1_per_GPa": 3.5, "kinetic_energy_and_motion": "S 96%"}, {"frequency_cm-1": 179, "symmetry": "B2g", "allowed_in": "Raman", "gruneisen_parameter": 1.29, "slope_cm-1_per_GPa": 2.9, "kinetic_energy_and_motion": "S 98%"}, {"frequency_cm-1": 188, "symmetry": "B1u", "allowed_in": "infrared", "gruneisen_parameter": 0.74, "slope_cm-1_per_GPa": 1.7, "kinetic_energy_and_motion": "S 77%, Hf 21%"}, {"frequency_cm-1": 197, "symmetry": "B3u", "allowed_in": "infrared", "gruneisen_parameter": 1.08, "slope_cm-1_per_GPa": 2.7, "kinetic_energy_and_motion": "S 77%, Hf 22%"}, {"frequency_cm-1": 210, "symmetry": "B2g", "allowed_in": "Raman", "gruneisen_parameter": 0.89, "slope_cm-1_per_GPa": 2.3, "kinetic_energy_and_motion": "S 99%"}, {"frequency_cm-1": 216, "symmetry": "B3g", "allowed_in": "Raman", "gruneisen_parameter": 1.18, "slope_cm-1_per_GPa": 3.2, "kinetic_energy_and_motion": "S 99%"}, {"frequency_cm-1": 221, "symmetry": "Ag", "allowed_in": "Raman", "gruneisen_parameter": 1.19, "slope_cm-1_per_GPa": 3.3, "kinetic_energy_and_motion": "S 99%"}, {"frequency_cm-1": 221, "symmetry": "B3u", "allowed_in": "infrared", "gruneisen_parameter": 0.79, "slope_cm-1_per_GPa": 2.2, "kinetic_energy_and_motion": "S 76%, Hf 23%"}, {"frequency_cm-1": 229, "symmetry": "B2g", "allowed_in": "Raman", "gruneisen_parameter": 1.09, "slope_cm-1_per_GPa": 3.1, "kinetic_energy_and_motion": "S 99%"}, {"frequency_cm-1": 291, "symmetry": "B2u", "allowed_in": "infrared", "gruneisen_parameter": 2.29, "slope_cm-1_per_GPa": 8.3, "kinetic_energy_and_motion": "S 98%; stretches Hf–S"}, {"frequency_cm-1": 293, "symmetry": "Au", "allowed_in": "neither Raman nor infrared", "gruneisen_parameter": 2.5, "slope_cm-1_per_GPa": 9.2, "kinetic_energy_and_motion": "S 97%; stretches Hf–S"}, {"frequency_cm-1": 297, "symmetry": "B3u", "allowed_in": "infrared", "gruneisen_parameter": 2.14, "slope_cm-1_per_GPa": 7.9, "kinetic_energy_and_motion": "S 98%; stretches Hf–S"}, {"frequency_cm-1": 298, "symmetry": "B1g", "allowed_in": "Raman", "gruneisen_parameter": 2.44, "slope_cm-1_per_GPa": 9.1, "kinetic_energy_and_motion": "S 100%; stretches Hf–S"}, {"frequency_cm-1": 298, "symmetry": "B3g", "allowed_in": "Raman", "gruneisen_parameter": 2.33, "slope_cm-1_per_GPa": 8.7, "kinetic_energy_and_motion": "S 100%; stretches Hf–S"}, {"frequency_cm-1": 298, "symmetry": "Au", "allowed_in": "neither Raman nor infrared", "gruneisen_parameter": 2.32, "slope_cm-1_per_GPa": 8.7, "kinetic_energy_and_motion": "S 98%; stretches Hf–S"}, {"frequency_cm-1": 305, "symmetry": "B2u", "allowed_in": "infrared", "gruneisen_parameter": 2.14, "slope_cm-1_per_GPa": 8.2, "kinetic_energy_and_motion": "S 98%; stretches Hf–S"}, {"frequency_cm-1": 305, "symmetry": "B1u", "allowed_in": "infrared", "gruneisen_parameter": 2.12, "slope_cm-1_per_GPa": 8.1, "kinetic_energy_and_motion": "S 98%; stretches Hf–S"}, {"frequency_cm-1": 310, "symmetry": "Ag", "allowed_in": "Raman", "gruneisen_parameter": 2.3, "slope_cm-1_per_GPa": 8.9, "kinetic_energy_and_motion": "S 100%; stretches Hf–S"}, {"frequency_cm-1": 399, "symmetry": "B1g", "allowed_in": "Raman", "gruneisen_parameter": 1.36, "slope_cm-1_per_GPa": 6.8, "kinetic_energy_and_motion": "S 99%; stretches Hf–S"}, {"frequency_cm-1": 415, "symmetry": "B2g", "allowed_in": "Raman", "gruneisen_parameter": 1.33, "slope_cm-1_per_GPa": 6.9, "kinetic_energy_and_motion": "S 100%; stretches Hf–S"}, {"frequency_cm-1": 434, "symmetry": "B3g", "allowed_in": "Raman", "gruneisen_parameter": 1.26, "slope_cm-1_per_GPa": 6.8, "kinetic_energy_and_motion": "S 100%; stretches Hf–S"}], "bulk_modulus_GPa": 80, "percent_change_of_axes_for_1_percent_of_volume": {"a": 0.36, "b": 0.3, "c": 0.33}}, "structure": {"cell": {"a": 7.059, "b": 9.96, "c": 7.012}, "sites": [["Ba", "4c", 0.0412, 0.25, 0.4917], ["Hf", "4a", 0, 0, 0], ["S", "4c", 0.4961, 0.25, 0.5591], ["S", "8d", 0.2144, 0.5308, 0.7147]], "relaxed_in": "r²SCAN", "starting_structure": "a calculated one from the Materials Project"}, "ground_state": {"method": "r²SCAN", "program": "dft", "energy_above_hull_meV_per_atom": 0, "magnetic_order": "none"}, "notes_on_the_results": {"notes": ["A separate calculation of its harmonic spectrum, by frozen waves, found no imaginary mode at its own wavevectors.", "The remaining notes are on the crystal's structure and ground state.", "Learned potentials relaxed some other structures of this formula and put them higher, and DFT didn't calculate them, so one may still be lower."]}, "run_times": {"this_property": ["r²SCAN relaxation in a fixed cell, 8 runs (20 atoms, 90 k-points): from 13 s (1 step) to 38 s (2 steps) on 16 vCPUs, summing to 3.0 min.", "r²SCAN DFPT Γ-point phonons with their ground state, 3 runs (20 atoms, 36 k-points): 68 to 75 s each on 16 vCPUs (AMD EPYC), summing to 3.6 min.", "Together these used 1.8 vCPU-hours."]}}